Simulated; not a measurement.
{"formula": "La3Co7C2", "space_group": "R-3m", "property": "altermagnetism and spin splitting", "method": {"name": "r²SCAN", "program": "dft", "known_error": "Its classing of a given order agreed with a second analysis for all 137 antiferromagnets in our tests, so it is as sure as the calculated order and structure."}, "notes": ["The remaining notes are on the crystal's structure and ground state.", "r²SCAN puts the magnetic metals Cr, Fe and Co too low in energy beside many of their compounds, so one that has been made can seem unstable, most of all where that element is among its competing phases.", "r²SCAN can give a metal moments that are too large, or that the real one lacks, and can choose the wrong order."], "structure": {"cell": {"a": 5.151, "c": 21.217}, "sites": [["La", "3a", 0, 0, 0], ["La", "6c", 0, 0, 0.1444], ["Co", "3b", 0, 0, 0.5], ["Co", "18h", 0.1611, 0.8389, 0.394], ["C", "6c", 0, 0, 0.3295]], "relaxed_in": "r²SCAN", "starting_structure": "a calculated one, made by putting other elements into a structure from the Materials Project or the Crystallography Open Database and relaxing it with the learned potential PET-OMat"}, "values": {"is_altermagnet": false, "largest_spin_moment_within_a_sphere_μB": 1.3}, "ground_state": {"method": "r²SCAN", "program": "dft", "energy_above_hull_meV_per_atom": 151, "magnetic_order": "antiferromagnetic"}, "notes_on_the_results": {"notes": ["In the calculated order, spins are parallel out to 5.15 Å, and opposed in all of the Co1–Co1 pairs at 7.67 Å and in none at 8.92 Å. That leaves out the Co atoms with smaller moments. An element's sites are numbered as they come in the structure. The real crystal's pattern can be another.", "It isn't an altermagnet, since a translation takes one spin's atoms to the other's, which makes the two spins' bands the same at every k-point. None of the orders that were searched is one."]}}